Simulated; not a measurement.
{"fragment": "AlH(Me-amd)", "formula": "AlC4H10N2", "abbreviations": {"Me-amd": "N,N'-dimethylacetamidinate, C4H9N2"}, "face": "Co(0001)", "about": "Part of a network of reactions for the thermal atomic layer deposition of Co on itself. The slab was cut from the crystal at rev-vdW-DF2's lattice (a = 2.478, c = 4.003 Å), and is 6.0 Å thick, with its lowest 50% of atoms held. It's a magnet in rev-vdW-DF2, with up to 1.7 μB on an atom, and the learned potentials that proposed its structures take no spin. In rev-vdW-DF2's tests of this slab with Cl, CO and an adatom, a finer k-mesh than the energies' moved an energy of adsorption by up to 0.02 eV (1.2%), a wider cell (where the site was the same) by 0.01 eV (0.7%), and more held layers by 0.02 eV (0.9%), where the percentages are of those energies' mean size. r²SCAN+rVV10 makes the clean slab a stronger magnet than rev-vdW-DF2 does (1.80 μB an atom against 1.67), and can stand apart on it: counted from CH₄ and H₂, it puts a C atom 0.67 eV higher, against at most 0.13 on the pure metals without spin.", "method": "Plane-wave PAW DFT. rev-vdW-DF2 made the structures and vibrations, from starts that learned potentials proposed, and r²SCAN+rVV10, optB88-vdW and RPBE are single points on those structures. optB88-vdW is close kin to rev-vdW-DF2, so their agreement shows little, and RPBE has no dispersion, so it binds large fragments too weakly. A star marks what is adsorbed. Each fragment is alone in its cell on a clean face, where a film that grows is crowded and rough. Energies are electronic, with no zero-point energy unless they say so. The slab is Co64, with its lowest 32 atoms held, in a cell of 0.85 nm² by 25 Å, with a dipole correction. Its k-mesh is 2×2 shifted for structures and 3×3 shifted for energies, which are extrapolated from a Gaussian smearing of 0.2 eV. Each energy had a search for lower electronic states. rev-vdW-DF2's also tested for a magnet, and the other methods have spin only where it found one. Free molecules and solids were relaxed in rev-vdW-DF2 too, in cells and meshes of their own, and each method has one cutoff for them and the slab. Atoms count as bonded within 1.22 times the sum of their covalent radii plus 0.1 Å, and hollows of different stacking aren't told apart. Wavenumbers are with the slab held still, so by the reduced mass the stretch of a bond to one of its atoms is too low, by up to about half where that atom is much the lighter.", "search": "The learned potential PET-MAD relaxed 112 starts, which were made by docking it at random sites. It then tried 96 changes to the lowest. Another learned potential relaxed 144 more starts. DFT relaxed 5 of the proposed structures.", "known_errors": ["Against 9 binding energies of H, O and small molecules on Ru, Rh and Ir, derived from measurements, the mean absolute error was 0.33 eV (29% of the mean size) in rev-vdW-DF2, 0.49 (43%) in r²SCAN+rVV10, 0.33 (29%) in optB88-vdW and 0.29 (25%) in RPBE. In rev-vdW-DF2, all of them were too strong. RPBE's error is mostly that of NH₃ and two alkanes, which it binds too weakly or not at all. In rev-vdW-DF2, 7 differences between them of over 0.2 eV (0.61 on average) were 25% off, and 100% had the right sign. So rev-vdW-DF2 missed our pass mark (0.2 eV and 25%, with differences under 50% off and 85% right in sign). Trends between faces are barely tested. No measured case had a halogen, a precursor or a large ligand, or was on Mo or a compound.", "In all 26 whole reactions that were checked against tabulated enthalpies (of metal halides, carbonyls and RuO₄), all four methods put the way from the gaseous precursor to the film too far uphill, by a mean 1.6 to 1.9 eV a molecule (47% to 57% of the mean size). Their spread doesn't show this error, and how it's shared among the steps is unknown.", "A random 75 early fragments were searched again, about three times as hard and from another seed. In rev-vdW-DF2 that found a state over 0.1 eV lower (3% of a mean formation energy) in 6 of them, by at most 0.8 eV. The larger ones among them had had about 50 to 65 starts on PET-MAD, where later ones have 112."], "first_starts_that_became_something_else_on_PET-MAD": {"Al(Me-amd)* + H*": 70, "AlH* + Me-amd*": 3}, "formation_energy_eV": {"reaction": "Al(solid) + 4 CH4(g) + 2 NH3(g) → AlH(Me-amd)* + 6 H2(g)", "rev-vdW-DF2": 1.58, "r²SCAN+rVV10": 2.06, "optB88-vdW": 1.36, "RPBE": 3.39, "range": "2.03 eV, 97% of their mean size (0.70 eV without RPBE)", "signs": "agree"}, "in_rev-vdW-DF2": {"bonded": "Al to 3 Co; H to 1 Co", "bonds_to_the_slab_Å": {"Al1–Co(s)": [2.32, 2.51, 2.52], "H17–Co(s)": [1.57]}, "own_bonds_Å": {"Al1–N6": 1.92, "C2–N6": 1.45, "Al1–C7": 2.34, "N6–C7": 1.34, "C7–C8": 1.49, "Al1–N12": 1.93, "C7–N12": 1.34, "N12–C13": 1.45, "Al1–H17": 1.91}, "bader_charge_e": 0.74, "bader_charges_e": {"Al1": 2.02, "C2": 0.37, "N6": -1.36, "C7": 0.97, "C8": 0.01, "N12": -1.36, "C13": 0.37}, "work_function_eV": {"clean": 5.21, "with_it": 3.4}, "d_band_centre_of_the_bonded_atoms_when_clean_eV": -1.39, "moment_of_the_cell_μB": {"clean": 106.89, "with_it": 105.67}, "largest_move_of_a_slab_atom_Å": 0.08, "wavenumbers_cm-1": "33 38 52 55 74 88 99 115 138 158 194 223 262 274 282 326 502 557 580 585 639 800 933 1008 1064 1087 1107 1126 1137 1253 1347 1381 1402 1415 1428 1437 1441 1442 1445 1495 1503 1580 2896 2899 2943 2944 2947 2992 2994 3015 3050", "poses_and_their_eV_above_it_on_the_structures_mesh": [["Al to 3 Co; H to 1 Co", 0.0], ["Al to 3 Co; N to 1 Co (×2)", 0.57], ["Al to 3 Co; N to 1 Co (×2); C to 1 Co", 0.58], ["Al to 3 Co; N to 2 Co; C to 1 Co; N to 1 Co", 0.71]], "structure_Å": "Al1 0.00 0.00 1.97; C2 1.91 1.72 3.87; H3 2.93 1.29 3.96; H4 1.94 2.49 3.09; H5 1.65 2.21 4.83; N6 0.93 0.72 3.49; C7 0.67 -0.40 4.17; C8 1.33 -0.79 5.46; H9 0.67 -1.44 6.06; H10 2.24 -1.37 5.23; H11 1.61 0.09 6.04; N12 -0.20 -1.16 3.49; C13 -0.61 -2.49 3.87; H14 -1.29 -2.88 3.10; H15 -1.15 -2.50 4.84; H16 0.24 -3.19 3.95; H17 -1.60 0.95 1.54; Co(s) 1.41 0.64 -0.02; Co(s) 0.17 -1.52 -0.02; Co(s) -1.13 0.67 0.06"}, "run_times": ["a search for a fragment's poses with the learned potential PET-MAD (81 atoms): 651 s on 16 vCPUs (AMD EPYC).", "relaxations with a learned potential, and not DFT (81 atoms): 29 s on one shared H100.", "rev-vdW-DF2 relaxation of a slab, 6 runs (64 to 81 atoms): 82 to 945 s each on 16 vCPUs (AMD EPYC, Intel Xeon).", "rev-vdW-DF2 single point on a slab, with a search for lower electronic states, 3 runs (64 to 81 atoms): 125 to 431 s each on 16 vCPUs (AMD EPYC, Intel Xeon).", "r²SCAN+rVV10 single point on a slab, with a search for lower electronic states, 2 runs (64 to 81 atoms): 301 to 1,192 s each on 16 vCPUs (AMD EPYC, Intel Xeon).", "optB88-vdW single point on a slab, with a search for lower electronic states, 2 runs (64 to 81 atoms): 136 to 204 s each on 16 vCPUs (AMD EPYC).", "RPBE single point on a slab, with a search for lower electronic states, 2 runs (64 to 81 atoms): 103 to 187 s each on 16 vCPUs (AMD EPYC).", "rev-vdW-DF2 force constants of an adsorbate by finite differences in the DFT code, 3 runs (81 atoms): 799 to 1,391 s each on 16 vCPUs (AMD EPYC, Intel Xeon)."]}